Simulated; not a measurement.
{"series": "Loss of NMe3 from MF4(NMe3) as a neutral molecule, in the gas", "what_changes": "the central atom, M", "about": "These values are gathered from the members' own records, and the series may have further members that aren't given here. A pair of members is compared in the methods that have both. The methods disagree on it if two put it in opposite orders, each by more than any stated margin, and it's otherwise too close to tell if one is within that margin. Signs are counted likewise. A percentage is null where the mean size is within the margin. Agreement between methods doesn't show that they're right.", "quantities": [{"quantity": "the reaction's enthalpy at 298 K, in kJ/mol", "methods_and_checks": ["Single points, in Gaussian bases, on PBE0-D3(BJ) structures, with shared vibrational and spin–orbit terms. CCSD(T) is in a triple-zeta basis, with MP2's correction to quadruple zeta. A member may never have been made. The check that follows covers only the members that are marked as within it. On 25 measured binding enthalpies of neutral ligands (mostly CO on transition metals, and amines and ethers on group 13), ωB97M-V is off by a mean of 13 kJ/mol (12%), and misses the marks that were set beforehand."], "members": [{"member": "TiF4(NMe3)", "ωB97M-V": 92.3, "PBE0-D3(BJ)": 85.8, "r²SCAN-D4": 91.7, "ωB97M(2)": 96.4, "CCSD(T)": 105.9}, {"member": "ZrF4(NMe3)", "ωB97M-V": 111.1, "PBE0-D3(BJ)": 101.9, "r²SCAN-D4": 106.2, "ωB97M(2)": 113.3, "CCSD(T)": 118.5}, {"member": "HfF4(NMe3)", "ωB97M-V": 118.1, "PBE0-D3(BJ)": 107.1, "r²SCAN-D4": 112.2, "ωB97M(2)": 122.1, "CCSD(T)": 121.2}, {"member": "SiF4(NMe3)", "ωB97M-V": 53.7, "PBE0-D3(BJ)": 47.2, "r²SCAN-D4": 52.6, "ωB97M(2)": 51.2, "CCSD(T)": 48.8}, {"member": "GeF4(NMe3)", "ωB97M-V": 94.1, "PBE0-D3(BJ)": 86.1, "r²SCAN-D4": 96.6, "ωB97M(2)": 93.6, "CCSD(T)": 94.6}, {"member": "SnF4(NMe3)", "ωB97M-V": 141.3, "PBE0-D3(BJ)": 133.9, "r²SCAN-D4": 143.9, "ωB97M(2)": 142.9, "CCSD(T)": 145.7}], "agreement": {"margin": 4.0, "all methods": {"on_each_member's_sign": {"agree": 6, "disagree": 0}, "on_each_pair's_order": {"agree": 13, "disagree": 1, "too_close_to_tell": 1}}, "PBE0-D3(BJ) against ωB97M-V": {"on_each_member's_sign": {"agree": 6, "disagree": 0}, "on_each_pair's_order": {"agree": 14, "disagree": 0, "too_close_to_tell": 1}, "mean_difference": -8.1, "mean_absolute_difference_as_percent_of_the_mean_size": 8.0, "mean_absolute_difference_in_changes_between_members_as_percent_of_their_mean_size": 5.9}, "r²SCAN-D4 against ωB97M-V": {"on_each_member's_sign": {"agree": 6, "disagree": 0}, "on_each_pair's_order": {"agree": 14, "disagree": 0, "too_close_to_tell": 1}, "mean_difference": -1.23, "mean_absolute_difference_as_percent_of_the_mean_size": 2.9, "mean_absolute_difference_in_changes_between_members_as_percent_of_their_mean_size": 12.2}, "ωB97M(2) against ωB97M-V": {"on_each_member's_sign": {"agree": 6, "disagree": 0}, "on_each_pair's_order": {"agree": 14, "disagree": 0, "too_close_to_tell": 1}, "mean_difference": 1.48, "mean_absolute_difference_as_percent_of_the_mean_size": 2.4, "mean_absolute_difference_in_changes_between_members_as_percent_of_their_mean_size": 8.8}, "CCSD(T) against ωB97M-V": {"on_each_member's_sign": {"agree": 6, "disagree": 0}, "on_each_pair's_order": {"agree": 13, "disagree": 0, "too_close_to_tell": 2}, "mean_difference": 4.02, "mean_absolute_difference_as_percent_of_the_mean_size": 5.6, "mean_absolute_difference_in_changes_between_members_as_percent_of_their_mean_size": 21.5}}}, {"quantity": "the length of the bond that breaks, in Å", "methods_and_checks": ["Relaxed in PBE0-D3(BJ), in the DFT code. On 33 measured gas-phase bond lengths, PBE0-D3(BJ) is off by a mean of 0.009 Å (0.5%), and passes the marks that were set beforehand."], "members": [{"member": "TiF4(NMe3)", "PBE0-D3(BJ)": 2.322}, {"member": "ZrF4(NMe3)", "PBE0-D3(BJ)": 2.464}, {"member": "HfF4(NMe3)", "PBE0-D3(BJ)": 2.432}, {"member": "SiF4(NMe3)", "PBE0-D3(BJ)": 2.113}, {"member": "GeF4(NMe3)", "PBE0-D3(BJ)": 2.131}, {"member": "SnF4(NMe3)", "PBE0-D3(BJ)": 2.266}]}]}